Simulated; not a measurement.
{"formula": "LaZn3Ga4", "space_group": "P4/mmm", "property": "optical response and colour of a metal", "method": {"name": "r²SCAN", "program": "dft", "known_error": "In our tests on 21 metals, its reflectance near 633 nm missed the measured one by 4 percentage points in the median, but by 19 to 28 in copper, TiN and AuAl₂, and in an earlier test by 38 in VN."}, "notes": ["The spectrum is that of independent particles, without local fields or spin–orbit coupling. The free electrons' damping isn't calculated, but taken as 0.1 eV. The transitions between bands are smeared by 0.1 eV, and their lifetimes, which would smooth peaks and dips, are left out.", "A reflectance is a flat surface's at normal incidence, and the colour is that of its mirror reflection in daylight. They and ε are means over polarisations. The film is free-standing and has that mean ε, and the sunlight is AM1.5G. The sphere is far smaller than the wavelength, and a value for a range is a mean over photon energy. The dip is the lowest clear local minimum from 390 to 750 nm, and its place is only rough.", "r²SCAN misplaces the f levels of La, so the transitions from or to them are unreliable.", "The lowest plasmon is taken as the first energy at which ε₁ rises through zero with an ε₂ under 2, or under 5 if that zero is sharp. The strongest peak of energy loss can lie far higher. Over 8 eV ε₁ often grazes zero, so the plasmon can be many eV wide, and another zero could have counted. Its energy hasn't been tested against measurement."], "values": {"unscreened_plasma_energy_of_free_electrons_eV": 4.97, "least_unscreened_plasma_energy_over_polarisations_eV": 3.42, "polarisation_of_plasmon_and_onset": "across c", "lowest_plasmon_eV": 13.34, "interband_onset_eV": null, "reflectance_percent": {"450 nm": 65, "550 nm": 62, "633 nm": 61, "650 nm": 61}, "permittivity_at_633_nm": {"ε1": -2.4, "ε2": 26}, "dip_in_reflectance": {"wavelength_nm": 610, "reflectance_percent": 60}, "interband_ε2": {"0.5 eV": 124, "0.75 eV": 61, "1 eV": 39, "1.25 eV": 31, "1.5 eV": 27, "2 eV": 26, "3 eV": 19, "5 eV": 4.7}, "plasmonic_quality_−ε1/ε2_at_633_nm": 0.09, "colour_CIELAB": {"L*": 83, "a*": -1, "b*": -2, "C*": 3}, "sunlight_absorbed_by_an_opaque_piece_percent": 33, "daylight_through_a_10_nm_film_percent": 15, "width_of_hyperbolic_range_eV": 0.0, "absorption_of_a_small_sphere_in_water_um2_per_um3": {"400 to 700 nm": 10, "700 to 1350 nm": 4.0}, "mean_interband_ε2_from_800_to_2500_nm": 49}, "structure": {"cell": {"a": 4.38, "c": 7.814}, "sites": [["La", "1a", 0, 0, 0], ["Zn", "1b", 0, 0, 0.5], ["Zn", "2h", 0.5, 0.5, 0.154], ["Ga", "4i", 0, 0.5, 0.325]], "relaxed_in": "r²SCAN", "starting_structure": "a calculated one from the Alexandria database"}, "ground_state": {"method": "r²SCAN", "program": "dft", "energy_above_hull_meV_per_atom": 22, "magnetic_order": "none"}, "notes_on_the_results": {"notes": ["The free electrons' plasma energy is 4.97 eV (5.6 across c and 3.4 along c). The plasmon is given for light polarised across c, where the crystal conducts best. With the transitions between bands, the lowest plasmon lies at 13.34 eV, where that polarisation's ε₁ rises through zero and ε₂, with the free electrons' part, is 0.33.", "For light polarised across c, the ε₂ of the transitions between bands is already over 1 at 0.3 eV, the lowest energy that is looked at, so no onset is given. A clear window, in which it stays under 1 just above the plasmon, is looked for only where the plasmon lies under 5 eV.", "At 633 nm, by axis, ε is −8.6 + 27i across c and 10 + 24i along c. Depending on the polarisation, it reflects 65% across c and 52% along c, a contrast of 13 points.", "The absorption of a small sphere of it in water has no strong, clear peak between 0.5 and 5 eV, but rises to 75 μm² per μm³ by 5 eV. The sphere's plasmon needs ε₁ near −3.5 and a small ε₂.", "From 1.05 eV to 2.53 eV, ε₁ is negative for one polarisation and positive for another. But to count as hyperbolic it has to be larger in size than ε₂ in both, and no such range is 0.05 eV wide. Within that stretch it comes nearest at 2.28 eV, where ε is −11 + 27i across c and 12 + 30i along c."]}, "run_times": {"this_property": ["r²SCAN single point with independent-particle optics (8 atoms, 384 k-points, 192-point k-mesh for the optics, 107 bands, k·p interpolation between the k-points): 54 s on 4 vCPUs (AMD EPYC)."]}}